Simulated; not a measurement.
{"formula": "TiRu4Si3", "space_group": "Pmmm", "property": "orbital make-up of the electronic states", "method": {"name": "r²SCAN, with Löwdin's projections of the states", "program": "our DFT code", "known_error": "In our tests on 61 crystals, our DFT code and VASP agreed within 0.05 eV on a centre and 1 point on a share nine times in ten, but another choice of orbitals often changes a share by 10 to 60% of itself, and typically moves a centre by 0.1 eV, or by 0.3 for an early metal's d and 0.7 for a metal's p."}, "notes": ["Our DFT code projects the states on free atoms' orbitals, made orthogonal by Löwdin's method, and our own script averages over energy, so counts and shares are approximate.", "A shell's centre is the mean energy of the middle 80% of its filled states, over all its element's atoms, and its marks are the means around their 10% and 90% points. Its count includes its share of the bonds, so a formally empty shell has one too.", "Energies are from the Fermi level, and states are counted down to −12 eV, or −17 for Ti 3d and Si 3p. A shell may have gaps between its marks, so its centre is a mean and needn't be a level. Weight in a distant band can pull a mark far out, and the centre too.", "Densities of states are of both spins, and are converged to about 5%, except beside narrow peaks and in dips. Those at the Fermi level are averaged over about 0.1 eV, so beside a steep edge they take in its tail.", "The rest of the states lies in shells that aren't named, such as most elements' outer s, or in no orbital, as between the atoms. Most metals' empty p shells aren't projected on, so their neighbours' counts and shares take in part of that weight."], "values": {"filled_shells": {"Ti 3d": {"electrons_per_atom": 2.8, "centre_eV": -3.47, "lower_mark_eV": -5.9, "upper_mark_eV": -1.1}, "Ru 4d": {"electrons_per_atom": 7.5, "centre_eV": -3.52, "lower_mark_eV": -6.6, "upper_mark_eV": -1.5}, "Si 3p": {"electrons_per_atom": 2.6, "centre_eV": -5.33, "lower_mark_eV": -8.6, "upper_mark_eV": -2.2}}, "states_at_the_fermi_level_per_eV_per_atom": 0.15, "mean_states_per_eV_per_atom_in_ranges_from_the_fermi_level": {"−1.5 to 0 eV": 0.36, "−0.3 to 0 eV": 0.14, "0 to 0.3 eV": 0.13, "0 to 1.5 eV": 0.75}, "shares_at_the_fermi_level_percent": {"Ru 4d": 37, "Ti 3d": 24, "Si 3p": 10, "the rest": 28}, "states_at_the_fermi_level_per_eV_per_atom_of_its_element": {"Ti 3d": 0.29, "Ru 4d": 0.11, "Si 3p": 0.04}}, "structure": {"cell": {"a": 2.969, "b": 4.16, "c": 8.294}, "sites": [["Ti", "1a", 0, 0, 0], ["Ru", "1f", 0.5, 0.5, 0], ["Ru", "1h", 0.5, 0.5, 0.5], ["Ru", "2s", 0.5, 0, 0.2577], ["Si", "1c", 0, 0, 0.5], ["Si", "2r", 0, 0.5, 0.2493]], "relaxed_in": "r²SCAN", "starting_structure": "a calculated one from the Alexandria database"}, "ground_state": {"method": "r²SCAN", "program": "our DFT code", "energy_above_hull_meV_per_atom": 62, "magnetic_order": "none"}, "notes_on_the_results": {"notes": ["Within 1.5 eV of the Fermi level the density of states, per eV and atom and averaged over about 0.1 eV, is highest (1.35) at +1.05 eV. Within 1.5 eV of the Fermi level it is lowest (0.13) at −0.10 eV."]}, "run_times": {"this_property": ["Our DFT code, r²SCAN single point with density of states (8 atoms, 540 k-points, 2,816-point k-mesh for the density of states): 18 s on 16 vCPUs (AMD EPYC)."]}}